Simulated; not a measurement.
{"material": "amorphous Sr₀.₆Be₀.₄O₁ on GaN", "family": "amorphous insulators on GaN and silicon carbide", "design": {"channel": "GaN", "host": "Sr", "guest": "Be", "share": 0.4, "nitrogen": 0}, "what": "one periodic stack of amorphous Sr₀.₆Be₀.₄O₁ and GaN(0001), with two interfaces", "formula": "Be24Ga120Sr36H18N120O69", "method": "Quenched from the melt with the learned potential PET-MAD, and partly relaxed in r²SCAN with the channel's inner planes held. The barriers use this stack's line-up, HSE06 edges for the channel, and dielectric-dependent PBE0 edges for the vibrating glass. The channel is two mirrored halves, whose backs are capped with hydrogen and face each other across a gap.", "check_against_measurements": {"summary": "Barriers for holes were compared with 18 photoemission values from three groups, mostly of simple oxides on GaN. A change of insulator within one group's values was 0.63 eV off, against 1.03 eV for predicting no change, but among the metal oxides alone it was hardly better than predicting no change. Barriers for electrons failed the same check (1.6 eV off, no better than no change), and oxynitrides, the interface's own dipole and the other properties are unchecked.", "properties": {"barrier for holes": {"bar": "missed, with an error in a change of 0.63 eV, where 0.5 was allowed and predicting no change gives 1.03", "least_change_taken_as_resolved": "0.65 eV"}}, "failed": {"barrier for electrons": "an error in a change of 1.63 eV, against a bar of 0.50 and 1.60 for predicting no change"}}, "caveats": ["The hybrid's gaps of these glasses can miss those of real films by about 2 eV either way. Silica's is 9.9 eV against a measured 8.9 (Afanas'ev and Stesmans, 2000), and MgO's barriers on GaN are 2.3 eV for holes and 0.1 for electrons, against a measured 1.2 and 2.8 (Supardan and colleagues, 2019)."], "caution": "Some of these results are doubtful; see the notes after them.", "quench_ps": 13.8, "barriers_ev": {"electrons": 1.4, "holes": 0.956}, "r2scan_gap_at_one_k_point_ev": 1.899, "largest_force_left_ev_angstrom": 0.121, "structure_from_learned_potential": {"lattice_angstrom": [[9.567, 5.524, 0.0], [-9.567, 5.524, 0.0], [0.0, 0.0, 50.09]], "sites_fractional": [["Ga", 0.0001, 0.5008, 0.5577], ["Ga", 0.1684, 0.8334, 0.5601], ["Ga", 0.0023, 0.01, 0.5622], ["Ga", 0.1685, 0.3404, 0.5614], ["Ga", 0.3398, 0.6703, 0.5606], ["Ga", 0.3381, 0.1621, 0.5618], ["Ga", 0.4864, 0.4813, 0.5616], ["Ga", 0.6705, 0.8268, 0.5613], ["Ga", 0.5036, 0.9978, 0.5605], ["Ga", 0.6712, 0.3387, 0.5618], ["Ga", 0.83, 0.666, 0.5514], ["Ga", 0.8304, 0.1659, 0.5598], ["N", 0.1692, 0.6671, 0.5478], ["N", 0.3352, 0.9956, 0.5471], ["N", 0.1731, 0.1723, 0.5489], ["N", 0.3326, 0.5024, 0.5472], ["N", 0.5073, 0.8332, 0.5472], ["N", 0.5017, 0.3263, 0.5474], ["N", 0.6571, 0.6545, 0.547], ["N", 0.8324, 0.9991, 0.5478], ["N", 0.6661, 0.1698, 0.5479], ["N", 0.8348, 0.5014, 0.5458], ["N", 0.9992, 0.8367, 0.548], ["N", 0.9989, 0.3326, 0.5465], ["Ga", 0.168, 0.6671, 0.5084], ["Ga", 0.3346, 0.0004, 0.5085], ["Ga", 0.1683, 0.1682, 0.5094], ["Ga", 0.3328, 0.5001, 0.5086], ["Ga", 0.501, 0.8335, 0.5086], ["Ga", 0.5001, 0.3321, 0.5088], ["Ga", 0.6622, 0.6651, 0.5076], ["Ga", 0.8332, 0.9999, 0.5088], ["Ga", 0.6664, 0.167, 0.5088], ["Ga", 0.8328, 0.4975, 0.5068], ["Ga", 0.0025, 0.8367, 0.5078], ["Ga", 0.0003, 0.3323, 0.508], ["N", 0.0, 0.5, 0.4955], ["N", 0.1667, 0.8333, 0.4955], ["N", 0.0, 0.0, 0.4955], ["N", 0.1667, 0.3333, 0.4955], ["N", 0.3333, 0.6667, 0.4955], ["N", 0.3333, 0.1667, 0.4955], ["N", 0.5, 0.5, 0.4955], ["N", 0.6667, 0.8333, 0.4955], ["N", 0.5, 0.0, 0.4955], ["N", 0.6667, 0.3333, 0.4955], ["N", 0.8333, 0.6667, 0.4955], ["N", 0.8333, 0.1667, 0.4955], ["Ga", 0.0, 0.5, 0.4564], ["Ga", 0.1667, 0.8333, 0.4564], ["Ga", 0.0, 0.0, 0.4564], ["Ga", 0.1667, 0.3333, 0.4564], ["Ga", 0.3333, 0.6667, 0.4564], ["Ga", 0.3333, 0.1667, 0.4564], ["Ga", 0.5, 0.5, 0.4564], ["Ga", 0.6667, 0.8333, 0.4564], ["Ga", 0.5, 0.0, 0.4564], ["Ga", 0.6667, 0.3333, 0.4564], ["Ga", 0.8333, 0.6667, 0.4564], ["Ga", 0.8333, 0.1667, 0.4564], ["N", 0.1667, 0.6667, 0.4437], ["N", 0.3333, 1.0, 0.4437], ["N", 0.1667, 0.1667, 0.4437], ["N", 0.3333, 0.5, 0.4437], ["N", 0.5, 0.8333, 0.4437], ["N", 0.5, 0.3333, 0.4437], ["N", 0.6667, 0.6667, 0.4437], ["N", 0.8333, 1.0, 0.4437], ["N", 0.6667, 0.1667, 0.4437], ["N", 0.8333, 0.5, 0.4437], ["N", 0.0, 0.8333, 0.4437], ["N", 1.0, 0.3333, 0.4437], ["Ga", 0.1667, 0.6667, 0.4046], ["Ga", 0.3333, 1.0, 0.4046], ["Ga", 0.1667, 0.1667, 0.4046], ["Ga", 0.3333, 0.5, 0.4046], ["Ga", 0.5, 0.8333, 0.4046], ["Ga", 0.5, 0.3333, 0.4046], ["Ga", 0.6667, 0.6667, 0.4046], ["Ga", 0.8333, 1.0, 0.4046], ["Ga", 0.6667, 0.1667, 0.4046], ["Ga", 0.8333, 0.5, 0.4046], ["Ga", 0.0, 0.8333, 0.4046], ["Ga", 1.0, 0.3333, 0.4046], ["N", 0.0, 0.5, 0.3918], ["N", 0.1667, 0.8333, 0.3918], ["N", 0.0, 0.0, 0.3918], ["N", 0.1667, 0.3333, 0.3918], ["N", 0.3333, 0.6667, 0.3918], ["N", 0.3333, 0.1667, 0.3918], ["N", 0.5, 0.5, 0.3918], ["N", 0.6667, 0.8333, 0.3918], ["N", 0.5, 0.0, 0.3918], ["N", 0.6667, 0.3333, 0.3918], ["N", 0.8333, 0.6667, 0.3918], ["N", 0.8333, 0.1667, 0.3918], ["Ga", 0.0, 0.5, 0.3527], ["Ga", 0.1667, 0.8333, 0.3527], ["Ga", 0.0, 0.0, 0.3527], ["Ga", 0.1667, 0.3333, 0.3527], ["Ga", 0.3333, 0.6667, 0.3527], ["Ga", 0.3333, 0.1667, 0.3527], ["Ga", 0.5, 0.5, 0.3527], ["Ga", 0.6667, 0.8333, 0.3527], ["Ga", 0.5, 0.0, 0.3527], ["Ga", 0.6667, 0.3333, 0.3527], ["Ga", 0.8333, 0.6667, 0.3527], ["Ga", 0.8333, 0.1667, 0.3527], ["N", 0.1667, 0.6667, 0.34], ["N", 0.3333, 1.0, 0.34], ["N", 0.1667, 0.1667, 0.34], ["N", 0.3333, 0.5, 0.34], ["N", 0.5, 0.8333, 0.34], ["N", 0.5, 0.3333, 0.34], ["N", 0.6667, 0.6667, 0.34], ["N", 0.8333, 1.0, 0.34], ["N", 0.6667, 0.1667, 0.34], ["N", 0.8333, 0.5, 0.34], ["N", 0.0, 0.8333, 0.34], ["N", 1.0, 0.3333, 0.34], ["H", 0.3333, 1.0, 0.3196], ["H", 0.1667, 0.1667, 0.3196], ["H", 0.3333, 0.5, 0.3196], ["H", 0.5, 0.8333, 0.3196], ["H", 0.6667, 0.6667, 0.3196], ["H", 0.6667, 0.1667, 0.3196], ["H", 0.8333, 0.5, 0.3196], ["H", 0.0, 0.8333, 0.3196], ["H", 1.0, 0.3333, 0.3196], ["Ga", 0.0054, 0.509, 0.9993], ["Ga", 0.1721, 0.8318, 0.0045], ["Ga", 0.0032, 0.9957, 0.9997], ["Ga", 0.1667, 0.338, 0.9967], ["Ga", 0.3409, 0.6798, 0.9969], ["Ga", 0.3304, 0.1644, 0.9997], ["Ga", 0.5045, 0.5038, 0.0068], ["Ga", 0.6736, 0.844, 0.9986], ["Ga", 0.5046, 0.0048, 1.0], ["Ga", 0.6725, 0.3332, 0.9999], ["Ga", 0.8268, 0.656, 0.9986], ["Ga", 0.8358, 0.1697, 0.0016], ["N", 0.1743, 0.6661, 0.0138], ["N", 0.3379, 0.0041, 0.0142], ["N", 0.1669, 0.1707, 0.0121], ["N", 0.3369, 0.5069, 0.0108], ["N", 0.5066, 0.8388, 0.0126], ["N", 0.5013, 0.3329, 0.0116], ["N", 0.6697, 0.6737, 0.0128], ["N", 0.8419, 0.0042, 0.0131], ["N", 0.6684, 0.168, 0.014], ["N", 0.8347, 0.4983, 0.0135], ["N", 0.9965, 0.8245, 0.0129], ["N", 0.003, 0.3398, 0.0119], ["Ga", 0.1677, 0.6655, 0.0523], ["Ga", 0.335, 0.0011, 0.0525], ["Ga", 0.1662, 0.1675, 0.0511], ["Ga", 0.3312, 0.501, 0.0515], ["Ga", 0.5007, 0.8338, 0.0513], ["Ga", 0.5002, 0.3311, 0.0522], ["Ga", 0.6695, 0.6702, 0.0523], ["Ga", 0.8346, 0.0005, 0.0518], ["Ga", 0.6667, 0.1664, 0.0522], ["Ga", 0.8341, 0.5, 0.0518], ["Ga", 0.9986, 0.832, 0.0519], ["Ga", 0.0006, 0.3346, 0.0512], ["N", 0.0, 0.5, 0.0646], ["N", 0.1667, 0.8333, 0.0646], ["N", 0.0, 0.0, 0.0646], ["N", 0.1667, 0.3333, 0.0646], ["N", 0.3333, 0.6667, 0.0646], ["N", 0.3333, 0.1667, 0.0646], ["N", 0.5, 0.5, 0.0646], ["N", 0.6667, 0.8333, 0.0646], ["N", 0.5, 0.0, 0.0646], ["N", 0.6667, 0.3333, 0.0646], ["N", 0.8333, 0.6667, 0.0646], ["N", 0.8333, 0.1667, 0.0646], ["Ga", 0.0, 0.5, 0.1037], ["Ga", 0.1667, 0.8333, 0.1037], ["Ga", 0.0, 0.0, 0.1037], ["Ga", 0.1667, 0.3333, 0.1037], ["Ga", 0.3333, 0.6667, 0.1037], ["Ga", 0.3333, 0.1667, 0.1037], ["Ga", 0.5, 0.5, 0.1037], ["Ga", 0.6667, 0.8333, 0.1037], ["Ga", 0.5, 0.0, 0.1037], ["Ga", 0.6667, 0.3333, 0.1037], ["Ga", 0.8333, 0.6667, 0.1037], ["Ga", 0.8333, 0.1667, 0.1037], ["N", 0.1667, 0.6667, 0.1165], ["N", 0.3333, 1.0, 0.1165], ["N", 0.1667, 0.1667, 0.1165], ["N", 0.3333, 0.5, 0.1165], ["N", 0.5, 0.8333, 0.1165], ["N", 0.5, 0.3333, 0.1165], ["N", 0.6667, 0.6667, 0.1165], ["N", 0.8333, 1.0, 0.1165], ["N", 0.6667, 0.1667, 0.1165], ["N", 0.8333, 0.5, 0.1165], ["N", 0.0, 0.8333, 0.1165], ["N", 1.0, 0.3333, 0.1165], ["Ga", 0.1667, 0.6667, 0.1556], ["Ga", 0.3333, 1.0, 0.1556], ["Ga", 0.1667, 0.1667, 0.1556], ["Ga", 0.3333, 0.5, 0.1556], ["Ga", 0.5, 0.8333, 0.1556], ["Ga", 0.5, 0.3333, 0.1556], ["Ga", 0.6667, 0.6667, 0.1556], ["Ga", 0.8333, 1.0, 0.1556], ["Ga", 0.6667, 0.1667, 0.1556], ["Ga", 0.8333, 0.5, 0.1556], ["Ga", 0.0, 0.8333, 0.1556], ["Ga", 1.0, 0.3333, 0.1556], ["N", 0.0, 0.5, 0.1683], ["N", 0.1667, 0.8333, 0.1683], ["N", 0.0, 0.0, 0.1683], ["N", 0.1667, 0.3333, 0.1683], ["N", 0.3333, 0.6667, 0.1683], ["N", 0.3333, 0.1667, 0.1683], ["N", 0.5, 0.5, 0.1683], ["N", 0.6667, 0.8333, 0.1683], ["N", 0.5, 0.0, 0.1683], ["N", 0.6667, 0.3333, 0.1683], ["N", 0.8333, 0.6667, 0.1683], ["N", 0.8333, 0.1667, 0.1683], ["Ga", 0.0, 0.5, 0.2074], ["Ga", 0.1667, 0.8333, 0.2074], ["Ga", 0.0, 0.0, 0.2074], ["Ga", 0.1667, 0.3333, 0.2074], ["Ga", 0.3333, 0.6667, 0.2074], ["Ga", 0.3333, 0.1667, 0.2074], ["Ga", 0.5, 0.5, 0.2074], ["Ga", 0.6667, 0.8333, 0.2074], ["Ga", 0.5, 0.0, 0.2074], ["Ga", 0.6667, 0.3333, 0.2074], ["Ga", 0.8333, 0.6667, 0.2074], ["Ga", 0.8333, 0.1667, 0.2074], ["N", 0.1667, 0.6667, 0.2202], ["N", 0.3333, 1.0, 0.2202], ["N", 0.1667, 0.1667, 0.2202], ["N", 0.3333, 0.5, 0.2202], ["N", 0.5, 0.8333, 0.2202], ["N", 0.5, 0.3333, 0.2202], ["N", 0.6667, 0.6667, 0.2202], ["N", 0.8333, 1.0, 0.2202], ["N", 0.6667, 0.1667, 0.2202], ["N", 0.8333, 0.5, 0.2202], ["N", 0.0, 0.8333, 0.2202], ["N", 1.0, 0.3333, 0.2202], ["H", 0.3333, 1.0, 0.2405], ["H", 0.1667, 0.1667, 0.2405], ["H", 0.3333, 0.5, 0.2405], ["H", 0.5, 0.8333, 0.2405], ["H", 0.6667, 0.6667, 0.2405], ["H", 0.6667, 0.1667, 0.2405], ["H", 0.8333, 0.5, 0.2405], ["H", 0.0, 0.8333, 0.2405], ["H", 1.0, 0.3333, 0.2405], ["Sr", 0.9289, 0.0965, 0.8776], ["O", 0.0565, 0.349, 0.7152], ["O", 0.694, 0.1021, 0.6575], ["Be", 0.0811, 0.7054, 0.952], ["O", 0.7301, 0.3778, 0.7077], ["O", 0.1163, 0.1655, 0.6658], ["O", 0.09, 0.6909, 0.7334], ["O", 0.848, 0.1993, 0.5964], ["O", 0.1988, 0.8455, 0.9672], ["Sr", 0.1557, 0.648, 0.6244], ["Sr", 0.5833, 0.913, 0.918], ["O", 0.8469, 0.0985, 0.715], ["Sr", 0.6871, 0.6699, 0.7633], ["Sr", 0.6385, 0.1267, 0.7052], ["Sr", 0.9151, 0.4222, 0.7403], ["Be", 0.613, 0.451, 0.8461], ["O", 0.0863, 0.6555, 0.8328], ["O", 0.1564, 0.832, 0.5967], ["O", 0.8902, 0.5705, 0.635], ["Be", 0.0822, 0.5558, 0.8532], ["Be", 0.2452, 0.9272, 0.6619], ["Sr", 0.9546, 0.2458, 0.6743], ["Sr", 0.6207, 0.5168, 0.694], ["O", 0.6008, 0.7067, 0.9087], ["O", 0.8737, 0.0379, 0.9239], ["O", 0.5115, 0.5109, 0.8442], ["Sr", 0.2581, 0.4339, 0.7427], ["O", 0.7127, 0.8785, 0.9629], ["O", 0.498, 0.836, 0.6396], ["O", 0.7585, 0.5937, 0.9647], ["O", 0.7697, 0.5403, 0.8484], ["O", 0.1367, 0.9429, 0.6889], ["O", 0.9722, 0.4757, 0.5949], ["Be", 0.1956, 0.8459, 0.9098], ["O", 0.5464, 0.6559, 0.6686], ["Sr", 0.5606, 0.1786, 0.6255], ["O", 0.1482, 0.1032, 0.8812], ["Sr", 0.8265, 0.7882, 0.9333], ["Sr", 0.2679, 0.1749, 0.7055], ["Be", 0.844, 0.475, 0.6106], ["Sr", 0.4493, 0.3953, 0.8042], ["O", 0.17, 0.3632, 0.9611], ["O", 0.3365, 0.1175, 0.5977], ["O", 0.5109, 0.0187, 0.9629], ["O", 0.699, 0.7962, 0.5963], ["O", 0.801, 0.7175, 0.7188], ["Sr", 0.9215, 0.6406, 0.8864], ["Be", 0.9969, 0.193, 0.7253], ["O", 0.9261, 0.8602, 0.8672], ["Sr", 0.3531, 0.8464, 0.8589], ["Be", 0.5047, 0.7659, 0.6671], ["O", 0.0909, 0.1527, 0.7413], ["Be", 0.8138, 0.0282, 0.9515], ["O", 0.1311, 0.3619, 0.5972], ["Sr", 0.1453, 0.1825, 0.9316], ["O", 0.175, 0.9782, 0.6389], ["O", 0.9061, 0.8949, 0.6577], ["Sr", 0.029, 0.8829, 0.7408], ["Sr", 0.5767, 0.3091, 0.7469], ["O", 0.1694, 0.869, 0.8803], ["O", 0.7781, 0.4647, 0.9184], ["O", 0.4109, 0.0694, 0.7332], ["Sr", 0.9527, 0.3617, 0.9331], ["Sr", 0.928, 0.7987, 0.6174], ["O", 0.4247, 0.4208, 0.5952], ["Sr", 0.7555, 0.3416, 0.8125], ["Be", 0.1089, 0.4379, 0.8796], ["O", 0.1096, 0.335, 0.8983], ["O", 0.9034, 0.8506, 0.7812], ["Sr", 0.7864, 0.0015, 0.6233], ["Be", 0.2266, 0.977, 0.6104], ["Sr", 0.9308, 0.7463, 0.8228], ["Be", 0.4607, 0.8455, 0.6101], ["Sr", 0.3097, 0.8458, 0.7082], ["O", 0.4183, 0.022, 0.6644], ["O", 0.6813, 0.1671, 0.9212], ["O", 0.2961, 0.121, 0.9637], ["O", 0.9847, 0.4661, 0.8765], ["O", 0.7, 0.3846, 0.5975], ["O", 0.8112, 0.1567, 0.9647], ["Sr", 0.7583, 0.8756, 0.6941], ["Be", 0.7528, 0.4685, 0.9479], ["O", 0.7116, 0.2016, 0.7698], ["O", 0.4436, 0.4011, 0.725], ["O", 0.363, 0.7275, 0.9611], ["O", 0.3422, 0.8923, 0.9209], ["O", 0.4327, 0.8375, 0.8134], ["Sr", 0.246, 0.5987, 0.8087], ["Be", 0.5312, 0.9685, 0.6615], ["Sr", 0.8433, 0.0381, 0.7811], ["O", 0.1921, 0.7622, 0.665], ["O", 0.6814, 0.3151, 0.9633], ["O", 0.0097, 0.0252, 0.5981], ["Be", 0.5749, 0.8541, 0.8061], ["O", 0.7068, 0.9218, 0.8229], ["Sr", 0.2128, 0.2219, 0.6199], ["O", 0.0106, 0.5579, 0.9638], ["Be", 0.3584, 0.8678, 0.9524], ["O", 0.5986, 0.8461, 0.7743], ["O", 0.4228, 0.5749, 0.7789], ["O", 0.6027, 0.9435, 0.8691], ["Be", 0.4509, 0.7175, 0.7679], ["O", 0.5287, 0.8757, 0.6883], ["O", 0.3647, 0.7007, 0.5972], ["Be", 0.1703, 0.9714, 0.9625], ["Sr", 0.5127, 0.6187, 0.621], ["Sr", 0.6556, 0.7401, 0.8631], ["O", 0.1112, 0.5182, 0.7693], ["Sr", 0.479, 0.99, 0.7728], ["Be", 0.0861, 0.9486, 0.8758], ["Sr", 0.4709, 0.1904, 0.9298], ["O", 0.2119, 0.5307, 0.8569], ["Sr", 0.3226, 0.344, 0.8747], ["O", 0.3414, 0.7402, 0.7527], ["Be", 0.9833, 0.3386, 0.5969], ["Be", 0.1755, 0.6538, 0.7528], ["Be", 0.6915, 0.02, 0.8442], ["Sr", 0.9679, 0.6862, 0.683], ["Be", 0.0712, 0.9995, 0.6638], ["O", 0.5483, 0.293, 0.8396], ["Be", 0.6742, 0.1628, 0.9527], ["Sr", 0.4183, 0.547, 0.9378], ["O", 0.0271, 0.9634, 0.964], ["Sr", 0.7203, 0.2878, 0.8786], ["O", 0.7925, 0.1782, 0.8433], ["O", 0.0577, 0.7588, 0.9257], ["O", 0.5252, 0.9869, 0.5968], ["O", 0.663, 0.4654, 0.7844], ["O", 0.3897, 0.3422, 0.9177]]}, "structure_after_r2scan": {"lattice_angstrom": [[9.567, 5.524, 0.0], [-9.567, 5.524, 0.0], [0.0, 0.0, 50.09]], "sites_fractional": [["Ga", 0.9979, 0.4995, 0.5581], ["Ga", 0.1649, 0.8315, 0.56], ["Ga", 0.9999, 0.0064, 0.562], ["Ga", 0.1678, 0.3401, 0.5615], ["Ga", 0.3364, 0.6693, 0.56], ["Ga", 0.3354, 0.1596, 0.5621], ["Ga", 0.4854, 0.4784, 0.5613], ["Ga", 0.6675, 0.8236, 0.5613], ["Ga", 0.5025, 0.9959, 0.5604], ["Ga", 0.6689, 0.3359, 0.5618], ["Ga", 0.8295, 0.6654, 0.5519], ["Ga", 0.8303, 0.165, 0.5596], ["N", 0.166, 0.6655, 0.5475], ["N", 0.3336, 0.9936, 0.5473], ["N", 0.1715, 0.1712, 0.549], ["N", 0.3321, 0.5016, 0.5473], ["N", 0.5055, 0.8317, 0.5471], ["N", 0.4997, 0.3231, 0.5473], ["N", 0.6559, 0.6524, 0.547], ["N", 0.83, 0.9967, 0.5478], ["N", 0.6652, 0.1678, 0.5478], ["N", 0.8328, 0.4997, 0.5462], ["N", 0.9979, 0.8356, 0.5473], ["N", 0.9985, 0.3324, 0.5465], ["Ga", 0.1674, 0.6669, 0.5084], ["Ga", 0.3344, 0.0002, 0.5087], ["Ga", 0.1682, 0.1683, 0.5095], ["Ga", 0.3327, 0.5, 0.5086], ["Ga", 0.5009, 0.8335, 0.5085], ["Ga", 0.4998, 0.3315, 0.5088], ["Ga", 0.6623, 0.6649, 0.5078], ["Ga", 0.8328, 0.9996, 0.5089], ["Ga", 0.6661, 0.1668, 0.5088], ["Ga", 0.8327, 0.4976, 0.5071], ["Ga", 0.0021, 0.8363, 0.5078], ["Ga", 0.0004, 0.3325, 0.5081], ["N", 0.0, 0.5, 0.4955], ["N", 0.1667, 0.8333, 0.4955], ["N", 0.0, 0.0, 0.4955], ["N", 0.1667, 0.3333, 0.4955], ["N", 0.3333, 0.6667, 0.4955], ["N", 0.3333, 0.1667, 0.4955], ["N", 0.5, 0.5, 0.4955], ["N", 0.6667, 0.8333, 0.4955], ["N", 0.5, 0.0, 0.4955], ["N", 0.6667, 0.3333, 0.4955], ["N", 0.8333, 0.6667, 0.4955], ["N", 0.8333, 0.1667, 0.4955], ["Ga", 0.0, 0.5, 0.4564], ["Ga", 0.1667, 0.8333, 0.4564], ["Ga", 0.0, 0.0, 0.4564], ["Ga", 0.1667, 0.3333, 0.4564], ["Ga", 0.3333, 0.6667, 0.4564], ["Ga", 0.3333, 0.1667, 0.4564], ["Ga", 0.5, 0.5, 0.4564], ["Ga", 0.6667, 0.8333, 0.4564], ["Ga", 0.5, 0.0, 0.4564], ["Ga", 0.6667, 0.3333, 0.4564], ["Ga", 0.8333, 0.6667, 0.4564], ["Ga", 0.8333, 0.1667, 0.4564], ["N", 0.1667, 0.6667, 0.4437], ["N", 0.3333, 1.0, 0.4437], ["N", 0.1667, 0.1667, 0.4437], ["N", 0.3333, 0.5, 0.4437], ["N", 0.5, 0.8333, 0.4437], ["N", 0.5, 0.3333, 0.4437], ["N", 0.6667, 0.6667, 0.4437], ["N", 0.8333, 1.0, 0.4437], ["N", 0.6667, 0.1667, 0.4437], ["N", 0.8333, 0.5, 0.4437], ["N", 0.0, 0.8333, 0.4437], ["N", 1.0, 0.3333, 0.4437], ["Ga", 0.1667, 0.6667, 0.4046], ["Ga", 0.3333, 1.0, 0.4046], ["Ga", 0.1667, 0.1667, 0.4046], ["Ga", 0.3333, 0.5, 0.4046], ["Ga", 0.5, 0.8333, 0.4046], ["Ga", 0.5, 0.3333, 0.4046], ["Ga", 0.6667, 0.6667, 0.4046], ["Ga", 0.8333, 1.0, 0.4046], ["Ga", 0.6667, 0.1667, 0.4046], ["Ga", 0.8333, 0.5, 0.4046], ["Ga", 0.0, 0.8333, 0.4046], ["Ga", 1.0, 0.3333, 0.4046], ["N", 0.0, 0.5, 0.3918], ["N", 0.1667, 0.8333, 0.3918], ["N", 0.0, 0.0, 0.3918], ["N", 0.1667, 0.3333, 0.3918], ["N", 0.3333, 0.6667, 0.3918], ["N", 0.3333, 0.1667, 0.3918], ["N", 0.5, 0.5, 0.3918], ["N", 0.6667, 0.8333, 0.3918], ["N", 0.5, 0.0, 0.3918], ["N", 0.6667, 0.3333, 0.3918], ["N", 0.8333, 0.6667, 0.3918], ["N", 0.8333, 0.1667, 0.3918], ["Ga", 0.0, 0.5, 0.3527], ["Ga", 0.1667, 0.8333, 0.3527], ["Ga", 0.0, 0.0, 0.3527], ["Ga", 0.1667, 0.3333, 0.3527], ["Ga", 0.3333, 0.6667, 0.3527], ["Ga", 0.3333, 0.1667, 0.3527], ["Ga", 0.5, 0.5, 0.3527], ["Ga", 0.6667, 0.8333, 0.3527], ["Ga", 0.5, 0.0, 0.3527], ["Ga", 0.6667, 0.3333, 0.3527], ["Ga", 0.8333, 0.6667, 0.3527], ["Ga", 0.8333, 0.1667, 0.3527], ["N", 0.1667, 0.6667, 0.34], ["N", 0.3333, 1.0, 0.34], ["N", 0.1667, 0.1667, 0.34], ["N", 0.3333, 0.5, 0.34], ["N", 0.5, 0.8333, 0.34], ["N", 0.5, 0.3333, 0.34], ["N", 0.6667, 0.6667, 0.34], ["N", 0.8333, 1.0, 0.34], ["N", 0.6667, 0.1667, 0.34], ["N", 0.8333, 0.5, 0.34], ["N", 0.0, 0.8333, 0.34], ["N", 1.0, 0.3333, 0.34], ["H", 0.3333, 1.0, 0.3196], ["H", 0.1667, 0.1667, 0.3196], ["H", 0.3333, 0.5, 0.3196], ["H", 0.5, 0.8333, 0.3196], ["H", 0.6667, 0.6667, 0.3196], ["H", 0.6667, 0.1667, 0.3196], ["H", 0.8333, 0.5, 0.3196], ["H", 0.0, 0.8333, 0.3196], ["H", 1.0, 0.3333, 0.3196], ["Ga", 0.0033, 0.5097, 0.9993], ["Ga", 0.1696, 0.8318, 0.0044], ["Ga", 0.0005, 0.9954, 0.9997], ["Ga", 0.1643, 0.3374, 0.9966], ["Ga", 0.339, 0.6804, 0.9966], ["Ga", 0.3277, 0.1637, 0.9996], ["Ga", 0.5044, 0.5043, 0.0062], ["Ga", 0.671, 0.8435, 0.9988], ["Ga", 0.5024, 0.0049, 0.9998], ["Ga", 0.6708, 0.3333, 0.9998], ["Ga", 0.8235, 0.6555, 0.9989], ["Ga", 0.8334, 0.169, 0.001], ["N", 0.1726, 0.6667, 0.0138], ["N", 0.3359, 0.0039, 0.0141], ["N", 0.1648, 0.1704, 0.0122], ["N", 0.3358, 0.5069, 0.0105], ["N", 0.5043, 0.8391, 0.0125], ["N", 0.4995, 0.3325, 0.0115], ["N", 0.6679, 0.6744, 0.0132], ["N", 0.8397, 0.0045, 0.013], ["N", 0.667, 0.168, 0.0138], ["N", 0.8327, 0.4981, 0.0136], ["N", 0.9945, 0.8244, 0.0129], ["N", 0.0005, 0.3394, 0.0117], ["Ga", 0.1675, 0.6655, 0.0521], ["Ga", 0.3349, 0.0011, 0.0524], ["Ga", 0.1658, 0.1674, 0.051], ["Ga", 0.3311, 0.5012, 0.0512], ["Ga", 0.5004, 0.8339, 0.0512], ["Ga", 0.4999, 0.3311, 0.0519], ["Ga", 0.6692, 0.6702, 0.0523], ["Ga", 0.8344, 0.0007, 0.0516], ["Ga", 0.6665, 0.1663, 0.052], ["Ga", 0.8338, 0.5, 0.0518], ["Ga", 0.9983, 0.8319, 0.0518], ["Ga", 0.0001, 0.3344, 0.0509], ["N", 0.0, 0.5, 0.0646], ["N", 0.1667, 0.8333, 0.0646], ["N", 0.0, 0.0, 0.0646], ["N", 0.1667, 0.3333, 0.0646], ["N", 0.3333, 0.6667, 0.0646], ["N", 0.3333, 0.1667, 0.0646], ["N", 0.5, 0.5, 0.0646], ["N", 0.6667, 0.8333, 0.0646], ["N", 0.5, 0.0, 0.0646], ["N", 0.6667, 0.3333, 0.0646], ["N", 0.8333, 0.6667, 0.0646], ["N", 0.8333, 0.1667, 0.0646], ["Ga", 0.0, 0.5, 0.1037], ["Ga", 0.1667, 0.8333, 0.1037], ["Ga", 0.0, 0.0, 0.1037], ["Ga", 0.1667, 0.3333, 0.1037], ["Ga", 0.3333, 0.6667, 0.1037], ["Ga", 0.3333, 0.1667, 0.1037], ["Ga", 0.5, 0.5, 0.1037], ["Ga", 0.6667, 0.8333, 0.1037], ["Ga", 0.5, 0.0, 0.1037], ["Ga", 0.6667, 0.3333, 0.1037], ["Ga", 0.8333, 0.6667, 0.1037], ["Ga", 0.8333, 0.1667, 0.1037], ["N", 0.1667, 0.6667, 0.1165], ["N", 0.3333, 1.0, 0.1165], ["N", 0.1667, 0.1667, 0.1165], ["N", 0.3333, 0.5, 0.1165], ["N", 0.5, 0.8333, 0.1165], ["N", 0.5, 0.3333, 0.1165], ["N", 0.6667, 0.6667, 0.1165], ["N", 0.8333, 1.0, 0.1165], ["N", 0.6667, 0.1667, 0.1165], ["N", 0.8333, 0.5, 0.1165], ["N", 0.0, 0.8333, 0.1165], ["N", 1.0, 0.3333, 0.1165], ["Ga", 0.1667, 0.6667, 0.1556], ["Ga", 0.3333, 1.0, 0.1556], ["Ga", 0.1667, 0.1667, 0.1556], ["Ga", 0.3333, 0.5, 0.1556], ["Ga", 0.5, 0.8333, 0.1556], ["Ga", 0.5, 0.3333, 0.1556], ["Ga", 0.6667, 0.6667, 0.1556], ["Ga", 0.8333, 1.0, 0.1556], ["Ga", 0.6667, 0.1667, 0.1556], ["Ga", 0.8333, 0.5, 0.1556], ["Ga", 0.0, 0.8333, 0.1556], ["Ga", 1.0, 0.3333, 0.1556], ["N", 0.0, 0.5, 0.1683], ["N", 0.1667, 0.8333, 0.1683], ["N", 0.0, 0.0, 0.1683], ["N", 0.1667, 0.3333, 0.1683], ["N", 0.3333, 0.6667, 0.1683], ["N", 0.3333, 0.1667, 0.1683], ["N", 0.5, 0.5, 0.1683], ["N", 0.6667, 0.8333, 0.1683], ["N", 0.5, 0.0, 0.1683], ["N", 0.6667, 0.3333, 0.1683], ["N", 0.8333, 0.6667, 0.1683], ["N", 0.8333, 0.1667, 0.1683], ["Ga", 0.0, 0.5, 0.2074], ["Ga", 0.1667, 0.8333, 0.2074], ["Ga", 0.0, 0.0, 0.2074], ["Ga", 0.1667, 0.3333, 0.2074], ["Ga", 0.3333, 0.6667, 0.2074], ["Ga", 0.3333, 0.1667, 0.2074], ["Ga", 0.5, 0.5, 0.2074], ["Ga", 0.6667, 0.8333, 0.2074], ["Ga", 0.5, 0.0, 0.2074], ["Ga", 0.6667, 0.3333, 0.2074], ["Ga", 0.8333, 0.6667, 0.2074], ["Ga", 0.8333, 0.1667, 0.2074], ["N", 0.1667, 0.6667, 0.2202], ["N", 0.3333, 1.0, 0.2202], ["N", 0.1667, 0.1667, 0.2202], ["N", 0.3333, 0.5, 0.2202], ["N", 0.5, 0.8333, 0.2202], ["N", 0.5, 0.3333, 0.2202], ["N", 0.6667, 0.6667, 0.2202], ["N", 0.8333, 1.0, 0.2202], ["N", 0.6667, 0.1667, 0.2202], ["N", 0.8333, 0.5, 0.2202], ["N", 0.0, 0.8333, 0.2202], ["N", 1.0, 0.3333, 0.2202], ["H", 0.3333, 1.0, 0.2405], ["H", 0.1667, 0.1667, 0.2405], ["H", 0.3333, 0.5, 0.2405], ["H", 0.5, 0.8333, 0.2405], ["H", 0.6667, 0.6667, 0.2405], ["H", 0.6667, 0.1667, 0.2405], ["H", 0.8333, 0.5, 0.2405], ["H", 0.0, 0.8333, 0.2405], ["H", 1.0, 0.3333, 0.2405], ["Sr", 0.9108, 0.0866, 0.8766], ["O", 0.0435, 0.3227, 0.7145], ["O", 0.6756, 0.0932, 0.6573], ["Be", 0.0764, 0.7062, 0.9519], ["O", 0.7367, 0.3777, 0.7072], ["O", 0.1614, 0.1821, 0.667], ["O", 0.0811, 0.6725, 0.7325], ["O", 0.8494, 0.1989, 0.596], ["O", 0.1935, 0.8463, 0.9672], ["Sr", 0.1466, 0.6495, 0.6246], ["Sr", 0.5704, 0.9097, 0.9168], ["O", 0.8416, 0.0689, 0.7191], ["Sr", 0.6733, 0.652, 0.7614], ["Sr", 0.6455, 0.1223, 0.7049], ["Sr", 0.9089, 0.3953, 0.7415], ["Be", 0.6002, 0.4368, 0.8455], ["O", 0.092, 0.6605, 0.8347], ["O", 0.1416, 0.8245, 0.5963], ["O", 0.8775, 0.5659, 0.6355], ["Be", 0.0735, 0.5441, 0.8528], ["Be", 0.222, 0.9098, 0.6634], ["Sr", 0.962, 0.2042, 0.6736], ["Sr", 0.611, 0.5016, 0.6914], ["O", 0.5875, 0.7023, 0.9084], ["O", 0.8595, 0.0256, 0.9231], ["O", 0.5051, 0.5037, 0.8432], ["Sr", 0.253, 0.4189, 0.7413], ["O", 0.7044, 0.8734, 0.963], ["O", 0.4804, 0.8271, 0.6395], ["O", 0.744, 0.5881, 0.9658], ["O", 0.7587, 0.516, 0.8483], ["O", 0.119, 0.9295, 0.6887], ["O", 0.9673, 0.4735, 0.5954], ["Be", 0.1877, 0.8487, 0.9095], ["O", 0.5513, 0.6569, 0.6666], ["Sr", 0.5457, 0.1708, 0.6258], ["O", 0.1306, 0.1001, 0.8762], ["Sr", 0.8099, 0.7769, 0.9329], ["Sr", 0.2794, 0.159, 0.7063], ["Be", 0.836, 0.4707, 0.611], ["Sr", 0.4357, 0.3818, 0.8037], ["O", 0.1626, 0.3579, 0.9609], ["O", 0.3261, 0.1076, 0.598], ["O", 0.5063, 0.0197, 0.9629], ["O", 0.6862, 0.789, 0.5967], ["O", 0.7919, 0.6973, 0.7163], ["Sr", 0.9174, 0.6418, 0.8857], ["Be", 0.9951, 0.1732, 0.7264], ["O", 0.9108, 0.8485, 0.8648], ["Sr", 0.3442, 0.8775, 0.8543], ["Be", 0.5009, 0.7616, 0.6661], ["O", 0.0976, 0.1428, 0.7418], ["Be", 0.8035, 0.0211, 0.9509], ["O", 0.131, 0.3633, 0.5974], ["Sr", 0.1309, 0.175, 0.9306], ["O", 0.1582, 0.963, 0.6392], ["O", 0.9126, 0.9576, 0.6574], ["Sr", 0.0174, 0.8681, 0.739], ["Sr", 0.5803, 0.306, 0.7462], ["O", 0.16, 0.8745, 0.8805], ["O", 0.7668, 0.471, 0.9186], ["O", 0.4173, 0.0647, 0.7314], ["Sr", 0.9429, 0.3627, 0.9329], ["Sr", 0.9156, 0.8023, 0.6218], ["O", 0.4206, 0.4112, 0.5946], ["Sr", 0.7376, 0.321, 0.8126], ["Be", 0.0831, 0.413, 0.8782], ["O", 0.0886, 0.3218, 0.8991], ["O", 0.8902, 0.8319, 0.7794], ["Sr", 0.7624, 0.9983, 0.6221], ["Be", 0.2106, 0.9679, 0.6103], ["Sr", 0.9121, 0.7245, 0.8215], ["Be", 0.4506, 0.8405, 0.6098], ["Sr", 0.3056, 0.8341, 0.7079], ["O", 0.3988, 0.0082, 0.6654], ["O", 0.6751, 0.1672, 0.9209], ["O", 0.2894, 0.1211, 0.9637], ["O", 0.9791, 0.468, 0.8777], ["O", 0.6927, 0.3752, 0.5978], ["O", 0.8051, 0.1524, 0.9642], ["Sr", 0.7487, 0.8597, 0.6937], ["Be", 0.7425, 0.4679, 0.9482], ["O", 0.707, 0.1918, 0.7685], ["O", 0.4458, 0.3948, 0.7245], ["O", 0.356, 0.7283, 0.9608], ["O", 0.3345, 0.8985, 0.9213], ["O", 0.4235, 0.832, 0.8116], ["Sr", 0.2383, 0.5879, 0.8086], ["Be", 0.5145, 0.9601, 0.6619], ["Sr", 0.834, 0.0198, 0.7784], ["O", 0.175, 0.7453, 0.6666], ["O", 0.6784, 0.3148, 0.9631], ["O", 0.0043, 0.0175, 0.5978], ["Be", 0.5671, 0.8483, 0.8052], ["O", 0.6981, 0.9222, 0.822], ["Sr", 0.2075, 0.217, 0.6193], ["O", 0.0054, 0.5592, 0.964], ["Be", 0.3519, 0.8702, 0.9524], ["O", 0.5894, 0.8316, 0.7737], ["O", 0.4132, 0.5609, 0.778], ["O", 0.5785, 0.9312, 0.8676], ["Be", 0.4414, 0.7034, 0.7673], ["O", 0.5221, 0.867, 0.6881], ["O", 0.3535, 0.6984, 0.5965], ["Be", 0.1639, 0.9713, 0.9622], ["Sr", 0.492, 0.6087, 0.6199], ["Sr", 0.6384, 0.7335, 0.8625], ["O", 0.1071, 0.5039, 0.7688], ["Sr", 0.4748, 0.9782, 0.7705], ["Be", 0.0708, 0.9445, 0.8732], ["Sr", 0.4643, 0.1921, 0.9298], ["O", 0.1721, 0.4764, 0.8524], ["Sr", 0.304, 0.3377, 0.8728], ["O", 0.3346, 0.728, 0.7515], ["Be", 0.9825, 0.3389, 0.5973], ["Be", 0.169, 0.6383, 0.752], ["Be", 0.6751, 0.0137, 0.8438], ["Sr", 0.9543, 0.6359, 0.6878], ["Be", 0.0794, 0.0105, 0.6644], ["O", 0.5284, 0.2769, 0.8389], ["Be", 0.6676, 0.1603, 0.9523], ["Sr", 0.3989, 0.5398, 0.936], ["O", 0.0202, 0.9619, 0.964], ["Sr", 0.7143, 0.2943, 0.879], ["O", 0.7756, 0.1719, 0.8449], ["O", 0.0506, 0.7582, 0.9257], ["O", 0.5244, 0.9839, 0.5968], ["O", 0.653, 0.4533, 0.7844], ["O", 0.3732, 0.3338, 0.9162]]}, "definitions": "The barrier for holes is the channel's valence edge less the insulator's, and that for electrons is the insulator's conduction edge less the channel's. By our own rule, the glass's valence edge passes over one filled level for every 20 anions, which in oxides usually puts it 0.2 to 0.7 eV under the highest, and with nitrogen can put it further. Its conduction edge passes over up to as many empty levels that are spread over fewer than ten atoms.", "notes_on_the_results": {"known_limit": "Against 12 measured cases on GaN and SiC, ten of this method's conduction edges were within about 0.8 eV, as often high as low. MgO's was about 3 eV too low, and that of an oxide of Al and Ti 1.5 eV too high. So a change in the barrier for electrons between insulators was no better than predicting none. "}, "run_times": ["r²SCAN and HSE06 on the channel's crystal (4 atoms): 11 s on 16 vCPUs (Intel Xeon).", "melt, quench and vibrations of the glass with PET-MAD, 6 runs (116 atoms): 2,767 to 3,716 s each on 4 vCPUs (AMD EPYC).", "r²SCAN relaxation of the glass in the DFT code, 6 runs (116 atoms): 220 to 583 s each on 16 vCPUs (AMD EPYC, Intel Xeon).", "levels of the glass in the DFT code, once with HSE06 and twice with dielectric-dependent PBE0, 6 runs (116 atoms): 228 to 408 s each on 16 vCPUs (AMD EPYC, Intel Xeon).", "melt and quench of the insulator on the channel with PET-MAD, 10 runs (297 atoms): 1,052 to 1,552 s each on 16 vCPUs (AMD EPYC, Intel Xeon).", "r²SCAN relaxation of the stack in the DFT code, 10 runs (387 atoms): 393 to 773 s each on 16 vCPUs (AMD EPYC, Intel Xeon)."]}